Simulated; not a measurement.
{"formula": "Bi2Se3", "space_group": "R-3m", "property": "point defect", "of": {"defect": "Sn on Bi's site"}, "method": {"name": "HSE06 supercell at one k-point, with the atoms relaxed from where r²SCAN+rVV10 left them after a search in PBEsol, and corrected for its size, with r²SCAN+rVV10's changes of energy in a larger supercell of 95 atoms", "program": "VASP 6.6.1, with our DFT code for the band gap and the permittivities, our DFT code for the step to the valence-band top and the gap's change on relaxing, and pydefect 0.10.1 for the correction", "known_error": "Twenty donors' levels were 0.13 eV from measured ones on average, but the eight deeper than 0.1 eV were 0.3 off and the worst 1.2; those tests had no larger supercell and no relaxation in the hybrid. Any check of this hybrid's levels against measurement, here or in the notes, used r²SCAN's step from the supercell's highest filled level to the valence-band top. None was repeated with the hybrid's own step, which is used here. That step is calculated in our DFT code, and is taken to be the same in VASP."}, "notes": ["Charges from +1 to −1 were calculated, in a supercell of 50 atoms whose images lie 11.0 Å apart. There, at one mean-value k-point, away from Γ, VASP relaxed 13 defect structures with PBEsol, and then, with r²SCAN+rVV10, the best at each charge that the defect held. A relaxation stops, often at its first step in the second functional, once it is predicted to gain under 4 meV more in the first or 8 meV in the second, and that gain is counted. One that runs out of steps may have up to 50 meV left. The size correction (after Kumagai and Oba) uses a static permittivity of 14 to 81 by axis.", "Only the nearest neighbours are listed, so longer bonds may be left out.", "The remaining notes are on the crystal's structure and ground state.", "Without spin–orbit coupling, the gap in r²SCAN+rVV10 of a compound of Pb, Bi or Po can be far wider than the real one, as it is in PbTe and Bi₂Te₃.", "With spin–orbit coupling a gap in r²SCAN+rVV10 is usually too narrow, so it needn't be nearer the real one than the gap without."], "values": {"host_band_gap_eV": 0.86, "stable_charges": [1, -1], "further_charges_may_be_stable": true, "transition_levels": [{"charges": "+1/-1", "above_valence_band_eV": 0.61, "below_conduction_band_eV": 0.25}]}, "structure": {"cell": {"a": 4.144, "c": 29.345}, "sites": [["Bi", "6c", 0, 0, 0.3992], ["Se", "3a", 0, 0, 0], ["Se", "6c", 0, 0, 0.2145]], "relaxed_in": "r²SCAN+rVV10", "starting_structure": "a measured one from the Crystallography Open Database"}, "ground_state": {"method": "r²SCAN+rVV10", "program": "our DFT code", "energy_above_hull_meV_per_atom": 0, "magnetic_order": "none"}, "notes_on_the_results": {"notes": ["VASP then relaxed the perfect cell and three of the defect's structures in HSE06, on the same lattice but without dispersion forces. The perfect cell's atoms moved by up to 0.04 Å, which gained 0.06 eV, and the defect's structures were given the same moves beforehand. The valence-band top is the perfect cell's highest level, moved by HSE06's own step from its k-point to the true top. The gap of 0.86 eV is HSE06's by our DFT code on r²SCAN's structure, plus the 0.04 eV by which relaxing widened it in the crystal's own cell. Spin–orbit coupling is left out, and may narrow that gap by up to about 1 eV. The step from the perfect cell's highest filled level to the valence-band top is 0.30 eV, by two HSE06 runs in our DFT code: the relaxed perfect supercell at its one k-point, and the crystal's own cell on a k-mesh, with its atoms given that part of the supercell's moves which keeps the crystal's symmetry. Having only one k-point shifts that level, usually downwards through the exact exchange, and counting the step from it cancels that error.", "With r²SCAN+rVV10, VASP also relaxed the states that are stable or nearly so in a larger supercell, of 95 atoms whose images lie 14.3 Å apart, and corrected them likewise. That changed their energies by +0.01 eV at +1, −0.02 eV at 0 and +0.03 eV at −1. HSE06 wasn't run in that cell, and its energies at those charges are given the same changes.", "As the Fermi level rises through the gap, the defect's charge goes from +1 to −1. (+1/−1) lies 0.61 eV above the valence-band top and 0.25 eV below the conduction-band bottom. It takes more than one electron at once, but there the charge 0 lies 0.06 eV higher, so near that a negative U isn't shown.", "Counting from the valence-band top, the study from r²SCAN+rVV10's energies, in HSE06's gap of 0.82 eV on r²SCAN's structure, has (+1/−1) at 0.52 eV.", "At a charge of −1, it has 6 Se at 2.87 to 3.15 Å, where Bi had 6 Se at 2.84 to 3.07 Å. At a charge of +1, it has 6 Se at 2.68 to 2.81 Å, where Bi had 6 Se at 2.84 to 3.07 Å.", "The defect's own relaxation in HSE06 gained 0.01 eV at +1, 0.00 eV at 0 and 0.01 eV at −1.", "The following capture's numbers are only for information, and aren't settled, since one of its two states isn't counted as stable. At a charge of −1 the defect can capture a hole from the valence-band top, which frees 0.55 eV. The atoms then move, by 3.4 amu^½ Å in mass-weighted distance, and give 0.29 eV to phonons, so the emission peaks at 0.26 eV. Of that relaxation, 0.07 eV is the correction for the cell's size, mostly for the ions' polarisation beyond it. The motion and its forces are only those within the cell. By the forces that set off that motion, the phonons' mean energy is 15 meV, and so the Huang–Rhys factor is 20. That makes the band 0.15 eV wide at half its height in the cold, and 0.29 eV at 300 K. The two states' parabolas cross 0.06 eV up, which is the classical barrier to capture without light. Any error in HSE06's gap passes into these energies. This capture is at the level (0/−1), 0.55 eV above the valence-band top and 0.31 eV below the conduction-band bottom. That isn't among the levels above, since the state at a charge of 0 misses being stable by 0.06 eV where it comes nearest. In that state, with one unpaired electron, it has 6 Se at 2.75 to 3.02 Å, where Bi had 6 Se at 2.84 to 3.07 Å."]}, "run_times": {"this_property": ["Our DFT code, r²SCAN single point, 2 runs (5 atoms): 5 s (100 k-points) and 8 s (338 k-points) on 4 vCPUs (AMD EPYC).", "Our DFT code, r²SCAN single point with band energies, 3 runs (5 atoms): from 4 s (121 k-points, bands at 4 k-points) to 13 s (200 k-points, bands at 104 k-points) on 4 vCPUs (AMD EPYC), summing to 25 s.", "Our DFT code, HSE06 single point with band energies (5 atoms, 121 k-points, bands at 4 k-points): 66 s on 16 vCPUs (AMD EPYC).", "Our DFT code, r²SCAN DFPT Γ-point phonons, permittivity and Born charges with their ground state (5 atoms, 338 k-points, further k-points of its own for the field's response): 59 s on 16 vCPUs (AMD EPYC).", "pydefect, finite-size charge corrections, 17 runs: 2 to 4 s each on 4 vCPUs, summing to 46 s.", "Our DFT code, HSE06 single point of the perfect supercell for the step to the valence-band top (50 atoms, 1 k-point): 18 s on 16 vCPUs (Intel Xeon).", "Our DFT code, HSE06 single point with band edges, on the relaxed atoms, for the step to the valence-band top (5 atoms, 147 k-points): 11 s on 16 vCPUs (Intel Xeon).", "Our DFT code, HSE06 single point with band edges for the step to the valence-band top (5 atoms, 147 k-points): 16 s on 16 vCPUs (Intel Xeon).", "Its runs, timed or not, include those on the perfect crystal, and the semilocal search for the defect's structures."]}}